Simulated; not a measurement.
{"step": "Al(acac)I2* → Al(acac)I* + I*", "abbreviations": {"acac": "acetylacetonate, C5H7O2"}, "face": "CoAl(110)", "about": "Part of a network of reactions for the thermal atomic layer deposition of CoAl on itself. The slab was cut from the crystal at rev-vdW-DF2's lattice (a = 2.839 Å), and is 6.2 Å thick, with its lowest 50% of atoms held and Al and Co outermost. It's the face that NiAl and RhAl have lowest in rev-vdW-DF2, and its surface energy is 5% above that of CoAl's own lowest, (210), at the middle of the film's range of chemical potentials. In rev-vdW-DF2's tests of this slab with Cl, CO and an adatom, a finer k-mesh than the energies' moved an energy of adsorption by up to 0.02 eV (0.8%), a wider cell (where the site was the same) by 0.006 eV (0.3%), and more held layers by 0.04 eV (1.9%), where the percentages are of those energies' mean size. The clean slab has no moment in rev-vdW-DF2, but r²SCAN+rVV10 has a magnetic state that is 41 meV an atom lower, which isn't used.", "method": "Plane-wave PAW DFT in our DFT code. rev-vdW-DF2 made the structures and vibrations, from starts that learned potentials proposed, and r²SCAN+rVV10, optB88-vdW and RPBE are single points on those structures. optB88-vdW is close kin to rev-vdW-DF2, so their agreement shows little, and RPBE has no dispersion, so it binds large fragments too weakly. A star marks what is adsorbed. Each fragment is alone in its cell on a clean face, where a film that grows is crowded and rough. Energies are electronic, with no zero-point energy unless they say so. The slab is Al56Co56, with its lowest 56 atoms held, in a cell of 1.60 nm² by 22.5 Å, with a dipole correction. Its k-mesh is 2×2 shifted for structures and 2×2 shifted for energies, which are extrapolated from a Gaussian smearing of 0.2 eV. Each energy had a search for lower electronic states. rev-vdW-DF2's also tested for a magnet, and the other methods have spin only where it found one. Wavenumbers are with the slab held still, so by the reduced mass the stretch of a bond to one of its atoms is too low, by up to about half where that atom is much the lighter. Reactants and products are each at their lowest found, and apart, from runs that aren't among those timed here. Free molecules and solids were relaxed in rev-vdW-DF2 too, in cells and meshes of their own, and each method has one cutoff for them and the slab. Atoms count as bonded within 1.22 times the sum of their covalent radii plus 0.1 Å, and hollows of different stacking aren't told apart.", "search": "The learned potential PET-MAD began 18 scans and 40 guesses with the bonds half made, and refined the lowest, which it also tried at 24 other places. Another learned potential climbed from 32 copies of the lowest tops. A second search began from a low pose of Al(acac)I2* that DFT had relaxed. DFT tried 2 of the lowest paths, and a lower one may exist. Moves between sites and conformers are taken to be faster than the step. One calculator jumped between all these structures, which is the likely cause of any warning on its trajectory's energy.", "known_errors": ["Against 15 barriers of small molecules on Ru, Rh, Ir and NiAl, derived from measurements (three are those of functionals that match molecular beams, one of them RPBE), the mean absolute error was 0.41 eV (46% of the mean size) in rev-vdW-DF2, 0.50 (55%) in r²SCAN+rVV10, 0.35 (39%) in optB88-vdW and 0.16 (18%) in RPBE. On average rev-vdW-DF2 put the 7 from the gas 0.56 eV (77%) too low, the 5 splittings on the surface 0.29 eV (31%) too low and the 3 recombinations 0.28 eV (22%) too high. In rev-vdW-DF2, 29 differences between them of over 0.2 eV (0.87 on average) were 58% off, and 86% had the right sign. So rev-vdW-DF2 missed our pass mark (0.2 eV and 25%, with differences under 50% off and 85% right in sign). RPBE met it. Trends between faces are barely tested. No measured case had a halogen, a precursor or a large ligand, or was on Mo or a silicide.", "In all 26 whole reactions that were checked against tabulated enthalpies (of metal halides, carbonyls and RuO₄), all four methods put the way from the gaseous precursor to the film too far uphill, by a mean 1.6 to 1.9 eV a molecule (47% to 57% of the mean size). Their spread doesn't show this error, and how it's shared among the steps is unknown.", "A random 162 steps were searched again on PET-MAD alone, about three times as hard and from another seed. In rev-vdW-DF2 its top was over 0.1 eV lower (about 14% of a typical barrier) in 24, and that much higher in 11. Only 10 of the lower ones were converged saddles that lead to the products, and those were at most 0.5 eV lower.", "As a test of the program alone, VASP made r²SCAN+rVV10 single points on the same structures for 1099 steps of smaller fragments without spin. Its barriers differed from our DFT code's by a mean 0.004 eV (0.6% of their mean size), and by at most 0.03."], "outcome": "The top is a saddle that was converged on DFT's forces, with a negative curvature along its mode. DFT relaxations from its two sides gave the structures before and after it. Those could stop at 0.05 eV/Å, so either may be a shelf and no true minimum.", "top_above_the_reactants_eV": {"r²SCAN+rVV10": 1.05, "optB88-vdW": 1.03, "RPBE": 1.98}, "top_above_the_free_molecule_eV": {"r²SCAN+rVV10": -2.69, "optB88-vdW": -2.2, "RPBE": 0.27, "signs": "differ, but only by RPBE's"}, "rates": {"about": "By transition-state theory, at kT/h over the highest in free energy of the top and the two sides, with no tunnelling, diffusion or count of equivalent paths. Where two fragments meet, a constant is per site, and is to be multiplied by both coverages. The adsorbate's atoms vibrate harmonically on a rigid slab, with imaginary modes and those under 50 cm⁻¹ raised to that, which understates the entropy of what is loosely bound.", "°C": [200, 300, 400], "forward": {"rev-vdW-DF2_zero_point_change_to_the_top_eV": -0.07, "rev-vdW-DF2_prefactor_over_the_top_at_300_°C_per_s": "7.4e+10", "log10_rate_constant_per_s": {"rev-vdW-DF2": [0.9, 2.7, 3.9], "r²SCAN+rVV10": [0.4, 2.2, 3.5], "optB88-vdW": [0.7, 2.4, 3.7], "RPBE": [-9.5, -5.9, -3.4], "range": [10.4, 8.6, 7.3], "range_without_RPBE": [0.5, 0.5, 0.4]}}, "backward": {"rev-vdW-DF2_zero_point_change_to_the_top_eV": -0.05, "rev-vdW-DF2_prefactor_over_the_top_at_300_°C_per_s": "5.6e+10", "log10_rate_constant_per_s": {"rev-vdW-DF2": [1.3, 2.9, 4.1], "r²SCAN+rVV10": [0.8, 2.6, 3.8], "optB88-vdW": [0.0, 1.9, 3.2], "RPBE": [-8.9, -5.5, -3.1], "range": [10.2, 8.4, 7.2], "range_without_RPBE": [1.3, 1.0, 0.9]}}, "from_the_gas": {"about": "Of an ideal gas that is trapped at every collision, and then either leaves or takes this step, on 15 sites a nm².", "collisions_per_site_and_s_at_10_Pa": [4100.0, 3800.0, 3500.0], "log10_chance_per_collision": {"rev-vdW-DF2": [0.0, 0.0, 0.0], "r²SCAN+rVV10": [0.0, 0.0, 0.0], "optB88-vdW": [0.0, 0.0, 0.0], "RPBE": [-10.1, -9.6, -9.2], "range": [10.1, 9.6, 9.2], "range_without_RPBE": [0.0, 0.0, 0.0]}}}, "in_rev-vdW-DF2": {"apart": {"Al(acac)I2*": "Al to 2 Al and 2 Co; I to 2 Al and 2 Co (×2)", "Al(acac)I*": "Al to 1 Co; I to 1 Co", "I*": "I to 2 Al and 2 Co"}, "along_the_path": {"before": {"eV_against_the_top_on_the_structures_mesh": -0.12, "parting_Al1–I16_Å": 2.73, "bonded": "Al to 2 Al and 1 Co; C to 1 Co (×3); O to 2 Al and 1 Co; I to 1 Co (×2)"}, "top": {"eV_against_the_top_on_the_structures_mesh": 0.0, "parting_Al1–I16_Å": 3.44, "bonded": "Al to 2 Al and 1 Co; C to 1 Co (×3); O to 2 Al and 1 Co; I to 1 Co (×2)"}, "after": {"eV_against_the_top_on_the_structures_mesh": -0.46, "parting_Al1–I16_Å": 5.0, "bonded": "Al to 1 Al and 2 Co; C to 1 Co (×2); O to 2 Al and 1 Co; I to 2 Al and 2 Co; I to 1 Co"}}, "at_the_top": {"bonds_to_the_slab_Å": {"Al1–Co(s)": [2.24], "Al1–Al(s)": [2.79, 3.06], "C6–Co(s)": [2.27], "C8–Co(s)": [2.09], "C10–Co(s)": [2.02], "O15–Co(s)": [1.97], "O15–Al(s)": [2.0, 2.28], "I16–Co(s)": [2.61], "I17–Co(s)": [2.75]}, "own_bonds_Å": {"C2–C6": 1.51, "Al1–O7": 1.76, "C6–O7": 1.37, "C6–C8": 1.44, "C8–C10": 1.48, "C10–C11": 1.5, "C10–O15": 1.37, "Al1–I17": 2.7}, "bader_charge_e": -0.89, "bader_charges_e": {"Al1": 1.81, "C2": 0.03, "C6": 0.48, "O7": -1.36, "C8": -0.18, "C10": 0.41, "C11": 0.03, "O15": -1.27, "I16": -0.43, "I17": -0.54}, "work_function_eV": {"clean": 5.01, "with_it": 4.56}, "d_band_centre_of_the_bonded_atoms_when_clean_eV": -0.72, "largest_move_of_a_slab_atom_Å": 0.21, "wavenumbers_cm-1": "47i 25 39 50 64 92 103 108 126 130 166 184 199 226 239 248 287 306 346 364 400 445 475 547 594 628 811 842 917 941 994 998 1003 1099 1175 1217 1236 1346 1352 1366 1405 1416 1420 1426 2911 2911 2961 2983 2985 3018 3020", "structure_Å": "Al1 0.00 0.00 1.94; C2 0.57 -3.70 2.90; H3 -0.50 -3.69 2.67; H4 0.68 -3.52 3.99; H5 0.97 -4.70 2.66; C6 1.32 -2.60 2.18; O7 0.92 -1.36 2.58; C8 2.72 -2.81 1.87; H9 3.14 -3.73 2.31; C10 3.70 -1.71 1.80; C11 4.72 -1.56 2.90; H12 4.20 -1.29 3.84; H13 5.44 -0.76 2.65; H14 5.27 -2.50 3.06; O15 3.22 -0.53 1.28; I16 -3.06 -1.48 2.47; I17 1.58 2.07 2.65; Al(s) 1.80 -0.56 -0.12; Al(s) -0.49 -2.23 -0.10; Co(s) -0.51 0.23 -0.23; Co(s) 1.81 -3.06 0.01; Co(s) 4.17 -1.50 -0.15; Al(s) 4.16 1.08 -0.04; Co(s) -2.82 -1.44 -0.12; Co(s) 1.79 1.92 -0.09"}}, "notes": ["Whatever has over nine atoms other than H is in a wider cell than the rest. Each energy is taken against its own cell's clean slab.", "No barrier was sought between the gas and its adsorbed state."], "doubts": ["Some of these results are doubtful; see the notes after them."], "notes_on_the_results": {"doubts": ["Al(acac)I* has a pose 0.30 eV lower in rev-vdW-DF2 that counts as broken, though its Al–I distance is only 3.44 Å, so its energy depends on where a bond is taken to end."]}, "run_times": ["a search for a fragment's poses with the learned potential PET-MAD (129 atoms): 2,603 s on 16 vCPUs (AMD EPYC).", "a search for a step's saddles with the learned potential PET-MAD, 2 runs (129 atoms): 1,083 to 2,075 s each on 16 vCPUs (AMD EPYC).", "rev-vdW-DF2 search for a saddle and its ends in our DFT code, with the learned potential PET-MAD choosing the steps (129 atoms): 2,051 s on 16 vCPUs (Intel Xeon).", "rev-vdW-DF2 relaxation of a slab in our DFT code (112 atoms): 90 s on 16 vCPUs (AMD EPYC).", "rev-vdW-DF2 single point on a slab in our DFT code, with a search for lower electronic states, 3 runs (112 to 129 atoms): 47 to 2,746 s each on 16 vCPUs (AMD EPYC, Intel Xeon).", "r²SCAN+rVV10 single point on a slab in our DFT code, with a search for lower electronic states, 2 runs (112 to 129 atoms): 144 to 213 s each on 16 vCPUs (AMD EPYC).", "optB88-vdW single point on a slab in our DFT code, with a search for lower electronic states, 2 runs (112 to 129 atoms): 67 to 122 s each on 16 vCPUs (AMD EPYC, Intel Xeon).", "RPBE single point on a slab in our DFT code, with a search for lower electronic states, 2 runs (112 to 129 atoms): 33 to 95 s each on 16 vCPUs (AMD EPYC).", "searches for saddles and their ends with a learned potential, and not DFT (129 atoms): 17 s on one shared H100.", "rev-vdW-DF2 force constants of an adsorbate by finite differences in our DFT code, 3 runs (129 atoms): 663 to 2,000 s each on 16 vCPUs (AMD EPYC, Intel Xeon)."]}